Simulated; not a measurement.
{"formula": "TiIr4Al5", "space_group": "P4/mmm", "property": "relaxed structure and formation energy", "method": {"name": "r²SCAN", "program": "our DFT code", "known_error": "On alloys and other crystals with few anions or none in our tests, it missed measured formation enthalpies by 0.05 eV per atom and volumes by 1.5% on average. Its competing phases and elements may have used any of our builds. Put on one zero, their energies agreed within 0.13 meV per atom in nine of ten, but about one magnetic run in fifty ended in another state."}, "notes": ["A learned potential took the relaxation's first steps, and DFT finished it. No distortion of lower symmetry was looked for, except any that an order of spins or orbitals brings, so the crystal may be unstable against one.", "The values with spin–orbit coupling rest on a further run, with no atom moved and the spins started along c. All the others leave it out. In our tests on six compounds, our DFT code and VASP differed by 0.01 eV per atom on average in the coupling's effect on the formation energy.", "The hull is built from a list of measured and predicted phases of these elements, in the same method. Most of those were relaxed by a learned potential and then loosely by DFT, which in a few left the potential's cell as it was.", "In our tests the cohesive energies of 22 transition metals missed by 0.4 eV per atom on average, and a compound carries its elements' errors in proportion.", "The states at the Fermi level are averaged over about 0.1 eV.", "A label such as Ir1 counts that element's sites, in the structure's order.", "The formation energy is relative to ω-Ti (lower in r²SCAN than its usual form), fcc Ir and fcc Al.", "Our list of phases has no other structure of this formula, so none was compared."], "caution": "Some of these results are doubtful; see the notes after them.", "values": {"formation_energy_eV_per_atom": -0.921, "energy_above_hull_meV_per_atom": 63, "cohesive_energy_eV_per_atom": 6.03, "band_gap_eV": 0.0, "states_at_fermi_level_per_eV_per_atom": 0.21, "unenhanced_sommerfeld_coefficient_mJ_per_K2_per_mol_of_atoms": 0.5, "density_g_per_cm3": 11.3, "volume_Å3_per_atom": 13.99, "magnetic_order": "antiferromagnetic", "kind_of_order_is_decided_in_this_method": true, "net_moment_μB_per_formula_unit": 0.0, "formation_energy_with_spin_orbit_eV_per_atom": -0.898, "band_gap_with_spin_orbit_eV": 0.0, "states_at_fermi_level_with_spin_orbit_per_eV_per_atom": 0.21, "dimensions_of_bonding": 3, "is_polar": false, "nearest_neighbours_Å": {"Ir–Al": 2.58, "Ti–Al": 2.83}, "neighbours": {"Ti": "8 Al at 2.83 Å and 4 Ti at 2.95 Å [cuboctahedron]", "Ir1": "8 Al (4 at 2.58 and 4 at 2.60 Å) and 5 Ir (4 at 2.95 and 1 at 3.05 Å)", "Ir2": "8 Al (4 at 2.58 and 4 at 2.60 Å) and 6 Ir (4 at 2.95, 1 at 3.03 and 1 at 3.05 Å)", "Al1": "8 Ir at 2.58 Å and 4 Al at 2.95 Å", "Al2": "4 Ir at 2.60 Å, 4 Ti at 2.83 Å and 4 Al at 2.95 Å", "Al3": "8 Ir (4 at 2.58 and 4 at 2.60 Å) and 4 Al at 2.95 Å"}, "shortest_distances_of_other_pairs_Å": {"Ti–Ir": 3.45}, "lowest_mixture_of_other_formulas": [{"formula": "IrAl", "space_group": "Pm-3m", "share_of_atoms": 0.625, "formation_energy_eV_per_atom": -1.037, "structure_is_from": "the Materials Project"}, {"formula": "Ti8Ir7Al15", "space_group": "Imm2", "share_of_atoms": 0.375, "formation_energy_eV_per_atom": -0.896, "structure_is_by_analogy": true}], "energy_above_that_mixture_meV_per_atom": 63}, "structure": {"cell": {"a": 2.954, "c": 16.024}, "sites": [["Ti", "1a", 0, 0, 0], ["Ir", "2g", 0, 0, 0.2151], ["Ir", "2g", 0, 0, 0.4055], ["Al", "1d", 0.5, 0.5, 0.5], ["Al", "2h", 0.5, 0.5, 0.1188], ["Al", "2h", 0.5, 0.5, 0.3091]], "relaxed_in": "r²SCAN", "before_relaxation": {"source": "a calculated one from the Alexandria database", "space_group": "P4/mmm", "cell": {"a": 2.954, "c": 16.383}, "sites": [["Ti", "1a", 0, 0, 0], ["Ir", "2g", 0, 0, 0.2137], ["Ir", "2g", 0, 0, 0.405], ["Al", "1d", 0.5, 0.5, 0.5], ["Al", "2h", 0.5, 0.5, 0.1182], ["Al", "2h", 0.5, 0.5, 0.3085]]}}, "notes_on_the_results": {"notes": ["Only some starts reach its moments, and DFT often gives such a metal moments that the real one lacks, so this one's may not be real.", "Its electrons could fill whole bands, but these overlap the next by at least 1.19 eV."]}, "run_times": {"relaxation_and_ground_state": ["The learned potential PET-MAD, first guess at the structure, which DFT may not use (10 atoms): 12 s on 4 vCPUs (AMD EPYC).", "Our DFT code, r²SCAN single point, 8 runs (10 atoms): from 4 s (288 k-points, light settings) to 9 s (288 k-points, spin-polarised, light settings) on 4 vCPUs (AMD EPYC), summing to 56 s.", "Our DFT code, r²SCAN single point, 6 runs (20 atoms, spin-polarised): from 6 s to 16 s (both of those: 144 k-points, light settings) on 16 vCPUs, summing to 59 s.", "Our DFT code, r²SCAN relaxation, 4 runs (10 atoms): from 5 s (324 k-points, 6 steps) to 9 s (676 k-points, 4 steps) on 16 vCPUs, summing to 25 s.", "Our DFT code, r²SCAN single point with band energies (20 atoms, 324 k-points, bands at 103 k-points, spin-polarised): 48 s on 16 vCPUs (Intel Xeon).", "Our DFT code, r²SCAN single point with density of states (20 atoms, 81 k-points, 648-point k-mesh for the density of states, spin-polarised): 11 s on 16 vCPUs (AMD EPYC).", "Our DFT code, r²SCAN+SOC single point with density of states (20 atoms, 81 k-points, 648-point k-mesh for the density of states): 1.8 min on 16 vCPUs (Intel Xeon).", "Together these used 72 vCPU-minutes."]}}